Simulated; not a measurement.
{"formula": "Rb4CeO4", "space_group": "P-1", "property": "spin–orbit splittings at the band edges", "method": {"name": "r²SCAN with spin–orbit coupling", "program": "dft", "known_error": "In our tests on 11 semiconductors with no atom heavier than tellurium, r²SCAN's split-off energies were typically 5% under the measured ones (in Carrier and Wei, arXiv:cond-mat/0403409), while its gaps are usually too narrow, and its spin splittings have had only one test against measurement (Sakano et al., arXiv:1205.3005)."}, "notes": ["The bands, and so the gap, were made self-consistent with spin–orbit coupling, with no atom moved.", "The crystal has an inversion, which with time reversal keeps every level twofold, so no band's spins are split.", "The remaining notes are on the crystal's structure and ground state.", "The gap in r²SCAN is typically 20 to 30% too narrow, by our tests."], "caution": "The crystal's structure or ground state is in some doubt; see the notes after the results.", "structure": {"cell": {"a": 6.949, "b": 6.97, "c": 10.454, "alpha": 79.36, "beta": 71.59, "gamma": 67.11}, "sites": [["Rb", "2i", 0.0119, 0.2724, 0.4419], ["Rb", "2i", 0.0953, 0.7334, 0.1784], ["Rb", "2i", 0.2544, 0.2342, 0.0234], ["Rb", "2i", 0.4587, 0.2226, 0.6117], ["Ce", "2i", 0.3473, 0.7155, 0.7592], ["O", "2i", 0.1542, 0.5254, 0.8056], ["O", "2i", 0.2039, 0.9649, 0.6288], ["O", "2i", 0.3421, 0.4619, 0.3614], ["O", "2i", 0.3465, 0.8503, 0.9239]], "relaxed_in": "r²SCAN", "starting_structure": "a guess, made by putting other elements into another crystal's structure, and relaxing or resizing it with learned potentials"}, "values": {"r²SCAN_gap_without_the_coupling_eV": 2.3, "r²SCAN_gap_with_the_coupling_eV": 2.25, "valence_top_at": "Γ", "conduction_bottom_at": "Γ", "valence_spin_splitting_meV": 0, "valence_spin_splitting_coefficient_α_eV_Å": 0, "conduction_spin_splitting_meV": 0, "conduction_spin_splitting_coefficient_α_eV_Å": 0}, "ground_state": {"method": "r²SCAN", "program": "dft", "energy_above_hull_meV_per_atom": 0, "magnetic_order": "none"}, "notes_on_the_results": {"notes": ["Without the coupling, neither edge is a threefold level that lies clear of the other bands, so no split-off energy is given.", "The remaining notes are on the crystal's structure and ground state.", "Learned potentials relaxed some other structures of this formula and put them higher, and DFT didn't calculate them, so one may still be lower."]}, "run_times": {"this_property": ["r²SCAN+SOC single point with band energies (18 atoms, 24 k-points, with a search for the band edges over many further k-points): 42 s on 16 vCPUs (Intel Xeon)."]}}